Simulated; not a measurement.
{"formula": "V2Rh3Zn", "space_group": "P4/mmm", "property": "magnetic ordering temperature, exchange couplings and magnons", "method": {"name": "r²SCAN linear response, with a classical Monte Carlo", "program": "The DFT code and UppASD 6.0.2"}, "notes": ["The spins are turned slightly, with all the electrons free to relax, and the energy is mapped on E = −Σ J e·e over pairs of unit vectors, so a positive J favours parallel spins.", "The model leaves out anisotropy, which can hold a collinear order against a small gain.", "The Curie–Weiss temperature is much rougher than an ordering temperature, and can have the wrong sign where couplings compete.", "A coupling's neighbours are the number of such pairs that an atom of its first site has, on average.", "The remaining notes are on the crystal's structure and ground state.", "r²SCAN can give a metal moments that are too large, or that the real one lacks, and can choose the wrong order."], "caution": "Some of these results are doubtful; see the notes after them.", "values": {"neel_temperature_K": null, "mean_field_temperature_K": null, "curie_weiss_temperature_K": 198, "model_keeps_the_order": false, "magnon_bandwidth_meV": null, "mean_spins_with_what_they_induce_μB": {"V": 0.99}, "chief_couplings": [{"pair": "V–V", "distance_Å": 2.81, "neighbours": 4, "spins": "parallel", "J_meV": 22.1}, {"pair": "V–V", "distance_Å": 3.55, "neighbours": 1, "spins": "parallel", "J_meV": -2.3}, {"pair": "V–V", "distance_Å": 3.98, "neighbours": 4, "spins": "parallel", "J_meV": -1.0}, {"pair": "V–V", "distance_Å": 5.62, "neighbours": 4, "spins": "parallel", "J_meV": -7.0}, {"pair": "V–V", "distance_Å": 6.29, "neighbours": 8, "spins": "parallel", "J_meV": 0.8}, {"pair": "V–V", "distance_Å": 6.71, "neighbours": 1, "spins": "opposed", "J_meV": -3.1}, {"pair": "V–V", "distance_Å": 7.22, "neighbours": 8, "spins": "parallel", "J_meV": 1.0}, {"pair": "V–V", "distance_Å": 7.27, "neighbours": 4, "spins": "opposed", "J_meV": 1.5}]}, "structure": {"cell": {"a": 2.811, "c": 10.254}, "sites": [["V", "2g", 0, 0, 0.1731], ["Rh", "1c", 0.5, 0.5, 0], ["Rh", "2h", 0.5, 0.5, 0.3309], ["Zn", "1b", 0, 0, 0.5]], "relaxed_in": "r²SCAN", "starting_structure": "a calculated one from the Alexandria database"}, "ground_state": {"method": "r²SCAN", "program": "dft", "energy_above_hull_meV_per_atom": 26, "magnetic_order": "antiferromagnetic"}, "notes_on_the_results": {"notes": ["In this calculation it is a metal.", "All of one atom's couplings add up to: V +64.9 meV. In such a sum each counts as positive where it favours this order. The model fades them out between 12 and 24 Å, and each sum is of the faded ones, though the chief couplings are given whole. In the model, parallel spins lie 6.8 meV per spin above this order, with the structure held.", "Cooled in UppASD, the model ends in a spiral or canted state, 3.0 meV per spin below this order. That gain is 8.5% of the cooled state's energy. In that state the V–V pairs at 2.81 Å that are parallel in this order have a mean cosine of +0.67, and the V–V pairs at 5.62 Å that are parallel in this order have a mean cosine of −0.10.", "In a classical Monte Carlo (UppASD) the cooled state orders at 112 K, against 274 K in mean field. Since that state isn't the collinear order that was calculated, neither of its temperatures is given as a value. Couplings from small turns may not hold so far from the calculated order, so they suggest only that turning some spins would lower it. Moments this small change their size as they turn, which the model leaves out, so the temperatures may be wrong by a factor of two or more.", "The response is on a k-mesh of 648 points, with a smearing of 0.1 eV.", "A metal's distant couplings converge slowly. In our test on 142 metals of up to 16 atoms, by the force theorem, a k-mesh 1.5 times as fine, with the couplings faded out by 36 Å, changed the mean-field temperature by a median 1%. It changed those stiffnesses and magnon speeds that we would give as values by a median 3%, and one in ten by over 14%, and it reversed the order's stability against small turns in 9 of the metals."]}, "run_times": {"this_property": ["r²SCAN single point (12 atoms, 98 k-points, spin-polarised, light settings): 10 s on 4 vCPUs (AMD EPYC).", "r²SCAN single point with exchange couplings (12 atoms, 648 k-points, spin-polarised): 12 min on 16 vCPUs (Intel Xeon).", "UppASD, classical Heisenberg Monte Carlo temperature scan with the model's ground state (4 spins and 2,816 couplings per cell, supercells of some thousands of spins): 7.2 min on 4 vCPUs (AMD EPYC).", "Together these used 3.7 vCPU-hours."]}}